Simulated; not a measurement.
{"formula": "Mg2Ag5Sn", "space_group": "I4/mmm", "property": "relaxed structure and formation energy", "method": {"name": "r²SCAN", "program": "dft", "known_error": "On alloys and other crystals with few anions or none in our tests, it missed measured formation enthalpies by 0.05 eV per atom and volumes by 1.5% on average. Its competing phases and elements may have used any of our builds. Put on one zero, their energies agreed within 0.13 meV per atom in nine of ten, but about one magnetic run in fifty ended in another state."}, "notes": ["A learned potential took the relaxation's first steps, and DFT finished it. No distortion of lower symmetry was looked for, except any that an order of spins or orbitals brings, so the crystal may be unstable against one.", "The values with spin–orbit coupling rest on a further run, with no atom moved. All the others leave it out.", "The hull is built from a list of measured and predicted phases of these elements, in the same method. Most of those were relaxed by a learned potential and then loosely by DFT, which in a few left the potential's cell as it was.", "In our tests the cohesive energies of 22 transition metals missed by 0.4 eV per atom on average, and a compound carries its elements' errors in proportion.", "The states at the Fermi level are averaged over about 0.1 eV.", "A label such as Ag1 counts that element's sites, in the structure's order.", "The formation energy is relative to hcp Mg, fcc Ag and grey Sn.", "r²SCAN puts grey tin, the reference for Sn, about 0.1 eV per atom too far below white tin, the metal (against the real difference in Mehl et al., arXiv:2010.07168). So a metal's formation energy can be about 0.1 eV too high for each Sn atom, as our fit to measured intermetallics also finds, with a wide scatter. That changes its energy above the hull only where elemental Sn is a competing phase."], "values": {"formation_energy_eV_per_atom": -0.081, "energy_above_hull_meV_per_atom": 45, "cohesive_energy_eV_per_atom": 2.71, "band_gap_eV": 0.0, "states_at_fermi_level_per_eV_per_atom": 0.28, "unenhanced_sommerfeld_coefficient_mJ_per_K2_per_mol_of_atoms": 0.65, "density_g_per_cm3": 7.95, "volume_Å3_per_atom": 18.45, "magnetic_order": "none", "formation_energy_with_spin_orbit_eV_per_atom": -0.082, "band_gap_with_spin_orbit_eV": 0.0, "states_at_fermi_level_with_spin_orbit_per_eV_per_atom": 0.28, "dimensions_of_bonding": 3, "is_polar": false, "nearest_neighbours_Å": {"Ag–Ag": 2.93, "Ag–Sn": 2.93, "Mg–Ag": 2.93}, "neighbours": {"Mg": "10 Ag (8 at 2.93 and 2 at 3.06 Å) and 2 Sn at 3.06 Å [cuboctahedron]", "Ag1": "8 Ag at 2.93 Å and 4 Mg at 3.06 Å [cuboctahedron]", "Ag2": "6 Ag (2 at 2.93 and 4 at 3.06 Å), 4 Mg at 2.93 Å and 2 Sn at 2.93 Å [cuboctahedron]", "Sn": "8 Ag at 2.93 Å and 4 Mg at 3.06 Å [cuboctahedron]"}, "shortest_distances_of_other_pairs_Å": {"Mg–Mg": 3.95}, "lowest_mixture_of_other_formulas": [{"formula": "MgAg3", "space_group": "Cmcm", "share_of_atoms": 0.75, "formation_energy_eV_per_atom": -0.13, "structure_is_by_analogy": true}, {"formula": "MgAgSn", "space_group": "F-43m", "share_of_atoms": 0.188, "formation_energy_eV_per_atom": -0.153, "structure_is_by_analogy": true}, {"formula": "Sn", "share_of_atoms": 0.062}], "energy_above_that_mixture_meV_per_atom": 45}, "structure": {"cell": {"a": 6.114, "c": 7.897}, "sites": [["Mg", "4c", 0, 0.5, 0], ["Ag", "2a", 0, 0, 0], ["Ag", "8f", 0.25, 0.25, 0.25], ["Sn", "2b", 0, 0, 0.5]], "relaxed_in": "r²SCAN", "before_relaxation": {"source": "a calculated one from the Alexandria database", "space_group": "I4/mmm", "cell": {"a": 6.14, "c": 8.042}, "sites": [["Mg", "4c", 0, 0.5, 0], ["Ag", "2a", 0, 0, 0], ["Ag", "8f", 0.25, 0.25, 0.25], ["Sn", "2b", 0, 0, 0.5]]}}, "notes_on_the_results": {"notes": ["Another structure of this formula, one from Alexandria in space group Pbam, lies 20 meV per atom below the crystal. That structure has a formation energy of −0.101 eV per atom and 18.4 Å³ per atom, and is listed with 16 atoms in its primitive cell. On its own mesh of k-points, that structure's gap is zero in r²SCAN.", "No lower state came from starting with parallel spins."]}, "run_times": {"relaxation_and_ground_state": ["The learned potential PET-MAD, first guess at the structure, which DFT may not use (8 atoms): 12 s on 4 vCPUs (AMD EPYC).", "r²SCAN single point, 5 runs (8 atoms): from 11 s (192 k-points, light settings) to 23 s (576 k-points) on 4 vCPUs (Intel Xeon), summing to 84 s.", "r²SCAN relaxation (8 atoms, 7×7×7 k-mesh, 5 steps): 25 s on 4 vCPUs (Intel Xeon).", "r²SCAN single point with band energies (8 atoms, 7×7×7 k-mesh, bands at 145 k-points): 33 s on 4 vCPUs (Intel Xeon).", "r²SCAN single point with density of states (8 atoms, 5×5×5 k-mesh, 10×10×10 k-mesh for the density of states): 23 s on 4 vCPUs (Intel Xeon).", "r²SCAN+SOC single point with density of states (8 atoms, 5×5×5 k-mesh, 10×10×10 k-mesh for the density of states): 22 s on 16 vCPUs (Intel Xeon).", "Together these used 18 vCPU-minutes."]}}